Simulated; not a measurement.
{"step": "Mo(NH)F3* → MoNF3* + H*", "face": "β-Mo₂N(001)", "about": "Part of a network of reactions for the thermal atomic layer deposition of Mo2N on itself. The slab was cut from the crystal at rev-vdW-DF2's lattice (a = 4.244, c = 7.987 Å), and is 10.3 Å thick, with its lowest 67% of atoms held and Mo and N outermost. In rev-vdW-DF2 it had the lowest surface energy of 12 endings with the film's own formula, of 8 low-index faces that aren't polar, each in its smallest cell. In rev-vdW-DF2's tests of this slab with Cl, CO and an adatom, a finer k-mesh than the energies' moved an energy of adsorption by up to 0.03 eV (1.3%), a wider cell (where the site was the same) by 0.01 eV (0.4%), and more held layers by 0.01 eV (0.6%), where the percentages are of those energies' mean size. In rev-vdW-DF2 3.5% of the bulk crystal's phonon modes are imaginary, down to 125i cm⁻¹, so it may distort, though this slab didn't. By that functional's static energies this ending would take up more N wherever the film is stable, so a lone fragment here binds to a face that would probably be partly covered. Vibrations are taken on a rigid slab, so by the reduced mass the stretch of a bond to one of its N, other than H's, can be a quarter or more too low. The film is taken to be this form of the crystal, though it may grow in another, or be amorphous.", "method": "Plane-wave PAW DFT in our DFT code. rev-vdW-DF2 made the structures and vibrations, from starts that learned potentials proposed, and r²SCAN+rVV10, optB88-vdW and RPBE are single points on those structures. optB88-vdW is close kin to rev-vdW-DF2, so their agreement shows little, and RPBE has no dispersion, so it binds large fragments too weakly. A star marks what is adsorbed. Each fragment is alone in its cell on a clean face, where a film that grows is crowded and rough. Energies are electronic, with no zero-point energy unless they say so. The slab is Mo72N36, with its lowest 72 atoms held, in a cell of 1.08 nm² by 27.5 Å, with a dipole correction. Its k-mesh is 2×2 shifted for structures and 3×3 shifted for energies, which are extrapolated from a Gaussian smearing of 0.2 eV. Each energy had a search for lower electronic states. rev-vdW-DF2's also tested for a magnet, and the other methods have spin only where it found one. Wavenumbers are with the slab held still, so by the reduced mass the stretch of a bond to one of its atoms is too low, by up to about half where that atom is much the lighter. Reactants and products are each at their lowest found, and apart, from runs that aren't among those timed here. Atoms count as bonded within 1.22 times the sum of their covalent radii plus 0.1 Å, and hollows of different stacking aren't told apart.", "search": "The learned potential PET-MAD began 18 scans and 40 guesses with the bonds half made, and refined the lowest, which it also tried at 24 other places. Another learned potential climbed from 32 copies of the lowest tops. DFT tried 2 of the lowest paths, and a lower one may exist. Moves between sites and conformers are taken to be faster than the step. One calculator jumped between all these structures, which is the likely cause of any warning on its trajectory's energy.", "known_errors": ["Against 15 barriers of small molecules on Ru, Rh, Ir and NiAl, derived from measurements (three are those of functionals that match molecular beams, one of them RPBE), the mean absolute error was 0.41 eV (46% of the mean size) in rev-vdW-DF2, 0.50 (55%) in r²SCAN+rVV10, 0.35 (39%) in optB88-vdW and 0.16 (18%) in RPBE. On average rev-vdW-DF2 put the 7 from the gas 0.56 eV (77%) too low, the 5 splittings on the surface 0.29 eV (31%) too low and the 3 recombinations 0.28 eV (22%) too high. In rev-vdW-DF2, 29 differences between them of over 0.2 eV (0.87 on average) were 58% off, and 86% had the right sign. So rev-vdW-DF2 missed our pass mark (0.2 eV and 25%, with differences under 50% off and 85% right in sign). RPBE met it. Trends between faces are barely tested. No measured case had a halogen, a precursor or a large ligand, or was on Mo or a silicide.", "In all 26 whole reactions that were checked against tabulated enthalpies (of metal halides, carbonyls and RuO₄), all four methods put the way from the gaseous precursor to the film too far uphill, by a mean 1.6 to 1.9 eV a molecule (47% to 57% of the mean size). Their spread doesn't show this error, and how it's shared among the steps is unknown.", "A random 162 steps were searched again on PET-MAD alone, about three times as hard and from another seed. In rev-vdW-DF2 its top was over 0.1 eV lower (about 14% of a typical barrier) in 24, and that much higher in 11. Only 10 of the lower ones were converged saddles that lead to the products, and those were at most 0.5 eV lower.", "As a test of the program alone, VASP made r²SCAN+rVV10 single points on the same structures for 1099 steps of smaller fragments without spin. Its barriers differed from our DFT code's by a mean 0.004 eV (0.6% of their mean size), and by at most 0.03."], "outcome": "The top is a saddle that was converged on DFT's forces, with a negative curvature along its mode. DFT relaxations from its two sides gave the structures before and after it. Those could stop at 0.05 eV/Å, so either may be a shelf and no true minimum.", "top_above_the_reactants_eV": {"rev-vdW-DF2": 1.09, "r²SCAN+rVV10": 1.11, "optB88-vdW": 1.12, "RPBE": 1.08, "range": "0.04 eV, 4% of their mean size (0.03 eV without RPBE)"}, "reaction_energy_eV": {"rev-vdW-DF2": 0.02, "r²SCAN+rVV10": 0.0, "optB88-vdW": 0.06, "RPBE": 0.03, "range": "0.06 eV, of values near zero (0.06 eV without RPBE)", "signs": "too near zero to tell"}, "rates": {"about": "By transition-state theory, at kT/h over the highest in free energy of the top and the two sides, with no tunnelling, diffusion or count of equivalent paths. Where two fragments meet, a constant is per site, and is to be multiplied by both coverages. The adsorbate's atoms vibrate harmonically on a rigid slab, with imaginary modes and those under 50 cm⁻¹ raised to that, which understates the entropy of what is loosely bound.", "°C": [200, 300, 400], "forward": {"rev-vdW-DF2_zero_point_change_to_the_top_eV": -0.16, "rev-vdW-DF2_prefactor_over_the_top_at_300_°C_per_s": "8.2e+12", "log10_rate_constant_per_s": {"rev-vdW-DF2": [3.0, 4.7, 6.0], "r²SCAN+rVV10": [2.8, 4.6, 5.9], "optB88-vdW": [2.6, 4.5, 5.8], "RPBE": [3.0, 4.8, 6.1], "range": [0.4, 0.3, 0.3], "range_without_RPBE": [0.4, 0.2, 0.2]}}, "backward": {"rev-vdW-DF2_zero_point_change_to_the_top_eV": -0.01, "rev-vdW-DF2_prefactor_over_the_top_at_300_°C_per_s": "8.8e+12", "log10_rate_constant_per_s": {"rev-vdW-DF2": [1.6, 3.6, 5.0], "r²SCAN+rVV10": [1.2, 3.3, 4.7], "optB88-vdW": [1.7, 3.7, 5.1], "RPBE": [1.8, 3.7, 5.1], "range": [0.6, 0.4, 0.4], "range_without_RPBE": [0.5, 0.4, 0.4]}}}, "in_rev-vdW-DF2": {"apart": {"Mo(NH)F3*": "Mo to 4 Mo; F to 1 Mo (×3); N to 1 Mo", "MoNF3*": "Mo to 4 Mo; F to 1 Mo (×3); N to 1 Mo", "H*": "H to 4 Mo"}, "along_the_path": {"before": {"eV_against_the_top_on_the_structures_mesh": -1.09, "parting_N5–H6_Å": 1.02, "bonded": "Mo to 4 Mo; F to 1 Mo (×3); N to 1 Mo"}, "top": {"eV_against_the_top_on_the_structures_mesh": 0.0, "parting_N5–H6_Å": 1.45, "bonded": "Mo to 4 Mo; F to 1 Mo (×3); N to 1 Mo; H to 1 Mo"}, "after": {"eV_against_the_top_on_the_structures_mesh": -1.03, "parting_N5–H6_Å": 2.96, "bonded": "Mo to 4 Mo; F to 1 Mo (×3); N to 1 Mo; H to 4 Mo"}}, "at_the_top": {"bonds_to_the_slab_Å": {"Mo1–Mo(s)": [2.7, 2.78, 2.8, 2.98], "F2–Mo(s)": [2.1], "F3–Mo(s)": [2.11], "F4–Mo(s)": [2.1], "N5–Mo(s)": [2.1], "H6–Mo(s)": [1.86]}, "own_bonds_Å": {"Mo1–F2": 2.04, "Mo1–F3": 2.15, "Mo1–F4": 2.04, "Mo1–N5": 1.78}, "bader_charge_e": -1.54, "bader_charges_e": {"Mo1": 1.49, "F2": -0.68, "F3": -0.71, "F4": -0.68, "N5": -0.96, "H6": -0.01}, "work_function_eV": {"clean": 4.15, "with_it": 4.59}, "d_band_centre_of_the_bonded_atoms_when_clean_eV": -0.3, "largest_move_of_a_slab_atom_Å": 0.19, "wavenumbers_cm-1": "1328i 115 118 165 202 216 223 272 300 341 344 403 422 470 481 584 789 1362", "structure_Å": "Mo1 0.00 0.00 1.67; F2 1.58 -1.27 1.88; F3 1.54 1.50 1.87; F4 -1.23 1.61 1.87; N5 -1.28 -1.22 1.86; H6 -2.44 -1.80 1.22; Mo(s) 1.65 1.60 -0.24; Mo(s) -1.35 -1.37 -0.23; Mo(s) -1.25 1.61 -0.22; Mo(s) 1.60 -1.32 -0.22"}}, "run_times": ["a search for a fragment's poses with the learned potential PET-MAD (114 atoms): 1,086 s on 16 vCPUs (Intel Xeon).", "a search for a step's saddles with the learned potential PET-MAD (114 atoms): 976 s on 16 vCPUs (AMD EPYC).", "rev-vdW-DF2 search for a saddle and its ends in our DFT code, with the learned potential PET-MAD choosing the steps (114 atoms): 1,011 s on 16 vCPUs (AMD EPYC).", "rev-vdW-DF2 relaxation of a slab in our DFT code (108 atoms): 56 s on 16 vCPUs (AMD EPYC).", "rev-vdW-DF2 single point on a slab in our DFT code, with a search for lower electronic states, 3 runs (108 to 114 atoms): 31 to 1,487 s each on 16 vCPUs (AMD EPYC, Intel Xeon).", "r²SCAN+rVV10 single point on a slab in our DFT code, with a search for lower electronic states, 2 runs (108 to 114 atoms): 227 to 278 s each on 16 vCPUs (AMD EPYC).", "optB88-vdW single point on a slab in our DFT code, with a search for lower electronic states, 2 runs (108 to 114 atoms): 74 to 95 s each on 16 vCPUs (AMD EPYC, Intel Xeon).", "RPBE single point on a slab in our DFT code, with a search for lower electronic states, 2 runs (108 to 114 atoms): 101 to 122 s each on 16 vCPUs (Intel Xeon).", "searches for saddles and their ends with a learned potential, and not DFT (114 atoms): 22 s on one shared H100.", "rev-vdW-DF2 force constants of an adsorbate by finite differences in our DFT code (114 atoms): 1,109 s on 16 vCPUs (Intel Xeon)."]}